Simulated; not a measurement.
{"material": "amorphous Hf₀.₅La₀.₅O₁.₂₇N₀.₃₂ on InSb", "family": "amorphous insulators on silicon, germanium and other cubic channels", "design": {"channel": "InSb", "host": "La", "guest": "Hf", "share": 0.5, "nitrogen": 0.2}, "what": "one periodic stack of amorphous Hf₀.₅La₀.₅O₁.₂₇N₀.₃₂ and InSb(001), with two interfaces", "formula": "Hf33In48La33N23O93Sb40", "method": "A stack is periodic, with two abrupt interfaces on InSb(001), and has no native oxide, interlayer, hydrogen or fixed charge. Both of the channel's faces end in In. The insulator has just enough extra anions to take the electrons of the faces' cut bonds. The insulator was melted and quenched between the faces by the learned potential PET-MAD, with every mass set to 25 u, under restraints that keep the channel whole, its back bonds free of anions, the anions apart and the film unpolarised. Then r²SCAN relaxed it for up to about eight steps at one k-point, with the channel's inner planes held, and lined up the two sides by the potentials at their atoms. The insulator's edges are medians over 6 cells of the glass alone, which PET-MAD quenched and r²SCAN relaxed. They are from PBE0 with 1/ε∞ of exact exchange, in one snapshot of PET-MAD's zero-point and 300 K vibrations. The channel's edges are HSE06's at r²SCAN's lattice, with the valence edge raised as spin–orbit coupling raises r²SCAN's. The code is our DFT code, but for the channel's lattice and spin–orbit shift and the glass's ε∞, which are VASP's.", "check_against_measurements": {"summary": "This method failed its check, against internal photoemission from one group on 12 channels and photoemission from seven groups on silicon. Between channels, a change in the insulator's conduction edge over the channel's valence edge was 0.68 eV off (root mean square), where 0.5 was allowed and predicting no change gives 0.70. A change of insulator was 0.69 eV off for electrons, against 0.64, and 0.87 for holes, against 0.92. Without silica, both were about twice as far off as predicting no change. Against internal photoemission, the conduction edges of insulators other than silica lay 0.5 eV too low on silicon, on average, and 0.5 eV too high on germanium. Barriers for holes were 0.7 eV too high on average, and Al₂O₃'s and HfO₂'s on silicon 0.9 to 2.3 eV too high. Nine of the alloy channels weren't compared, SiGe among them. The channel's gap, which the barrier for electrons subtracts, is unchecked, as are the density, the permittivity and the bonds.", "properties": {}}, "caveats": ["The potential feels no long-range field, and it sets where the ions near the interface end up, and so the interface's dipole. Melting eight pairs again in r²SCAN moved their mean barriers by up to 0.7 eV, and the standard errors leave that out.", "A stack has a gap if r²SCAN gives it over 0.3 eV at its one k-point. The others are averaged in, and the mean is unsound if they are the majority.", "By our own rule, a cell is partly crystallised if its cations' strongest Bragg peak is over half a perfect crystal's. Glassy ones have 0.15 to 0.4 of it, and some lie between.", "The hybrid's gaps of these glasses can miss those of real films by about 2 eV either way. Silica's is 9.9 eV against a measured 8.9 (Afanas'ev and Stesmans, 2000)."], "caution": "Some of these results are doubtful; see the notes after them.", "this_stack": {"electron_barrier_ev": 3.171, "hole_barrier_ev": 1.237, "r2scan_gap_at_one_k_point_ev": 0.028}, "mean_of_all_stacks": {"electron_barrier_ev": 2.874, "hole_barrier_ev": 1.534, "percent_with_a_gap": 90.0}, "partly_crystallised": false, "strongest_bragg_peak_of_the_cations": 0.197, "mean_atom_of_the_channel_faces": {"bonds_to_insulator_anions": 2.062, "bonds_to_insulator_cations": 0.188, "bonds_along_the_face": 0.125, "share_with_under_four_bonds": 0.062}, "largest_force_left_ev_angstrom": 0.698, "quench_ps": 13.8, "structure_from_learned_potential": {"lattice_angstrom": [[13.113, 0.0, 0.0], [0.0, 13.113, 0.0], [0.0, 0.0, 34.883]], "sites_fractional": [["In", 0.0569, 0.0541, 0.4629], ["In", 0.2093, 0.2092, 0.4611], ["In", 0.0061, 0.4866, 0.465], ["In", 0.3111, 0.8058, 0.4693], ["In", 0.4931, 0.0183, 0.4643], ["In", 0.7965, 0.2817, 0.4724], ["In", 0.5474, 0.5128, 0.4743], ["In", 0.7318, 0.7325, 0.475], ["Sb", 0.1358, 0.3761, 0.4187], ["Sb", 0.376, 0.1391, 0.4179], ["Sb", 0.1379, 0.877, 0.4263], ["Sb", 0.3886, 0.6261, 0.4298], ["Sb", 0.6422, 0.3737, 0.4248], ["Sb", 0.88, 0.1262, 0.4239], ["Sb", 0.6239, 0.8736, 0.4226], ["Sb", 0.8819, 0.6358, 0.4272], ["In", 0.0003, 0.2522, 0.3752], ["In", 0.2532, 0.001, 0.3752], ["In", 0.0044, 0.7547, 0.3774], ["In", 0.2617, 0.5124, 0.3771], ["In", 0.5107, 0.2617, 0.3752], ["In", 0.749, 0.9981, 0.377], ["In", 0.5016, 0.7506, 0.3764], ["In", 0.7581, 0.5085, 0.3777], ["Sb", 0.125, 0.125, 0.3289], ["Sb", 0.375, 0.375, 0.3289], ["Sb", 0.125, 0.625, 0.3289], ["Sb", 0.375, 0.875, 0.3289], ["Sb", 0.625, 0.125, 0.3289], ["Sb", 0.875, 0.375, 0.3289], ["Sb", 0.625, 0.625, 0.3289], ["Sb", 0.875, 0.875, 0.3289], ["In", 0.0, 0.0, 0.2819], ["In", 0.25, 0.25, 0.2819], ["In", 0.0, 0.5, 0.2819], ["In", 0.25, 0.75, 0.2819], ["In", 0.5, 0.0, 0.2819], ["In", 0.75, 0.25, 0.2819], ["In", 0.5, 0.5, 0.2819], ["In", 0.75, 0.75, 0.2819], ["Sb", 0.125, 0.375, 0.2349], ["Sb", 0.375, 0.125, 0.2349], ["Sb", 0.125, 0.875, 0.2349], ["Sb", 0.375, 0.625, 0.2349], ["Sb", 0.625, 0.375, 0.2349], ["Sb", 0.875, 0.125, 0.2349], ["Sb", 0.625, 0.875, 0.2349], ["Sb", 0.875, 0.625, 0.2349], ["In", 0.0, 0.25, 0.188], ["In", 0.25, 0.0, 0.188], ["In", 0.0, 0.75, 0.188], ["In", 0.25, 0.5, 0.188], ["In", 0.5, 0.25, 0.188], ["In", 0.75, 0.0, 0.188], ["In", 0.5, 0.75, 0.188], ["In", 0.75, 0.5, 0.188], ["Sb", 0.125, 0.125, 0.141], ["Sb", 0.375, 0.375, 0.141], ["Sb", 0.125, 0.625, 0.141], ["Sb", 0.375, 0.875, 0.141], ["Sb", 0.625, 0.125, 0.141], ["Sb", 0.875, 0.375, 0.141], ["Sb", 0.625, 0.625, 0.141], ["Sb", 0.875, 0.875, 0.141], ["In", 0.9935, 0.9983, 0.0936], ["In", 0.2518, 0.2504, 0.0923], ["In", 0.0031, 0.4965, 0.0938], ["In", 0.2484, 0.7518, 0.0948], ["In", 0.502, 0.9952, 0.0886], ["In", 0.7457, 0.2522, 0.0965], ["In", 0.5049, 0.4962, 0.0934], ["In", 0.7523, 0.749, 0.0911], ["Sb", 0.135, 0.3816, 0.0443], ["Sb", 0.3626, 0.1206, 0.0388], ["Sb", 0.1121, 0.8594, 0.0449], ["Sb", 0.3812, 0.63, 0.0499], ["Sb", 0.6279, 0.3667, 0.0433], ["Sb", 0.8482, 0.1142, 0.0493], ["Sb", 0.6311, 0.8732, 0.0345], ["Sb", 0.9019, 0.6404, 0.0477], ["In", 0.0123, 0.2218, 0.0212], ["In", 0.1777, 0.0201, 0.9994], ["In", 0.0791, 0.7147, 0.9849], ["In", 0.3279, 0.5439, 0.9794], ["In", 0.5074, 0.2376, 0.9925], ["In", 0.7295, 0.0343, 0.9851], ["In", 0.5186, 0.7118, 0.9935], ["In", 0.8005, 0.478, 0.0152], ["O", 0.2191, 0.7338, 0.8363], ["La", 0.4572, 0.4629, 0.6388], ["N", 0.6027, 0.5553, 0.8917], ["O", 0.3359, 0.583, 0.6624], ["N", 0.6145, 0.3694, 0.6257], ["N", 0.7284, 0.8458, 0.519], ["La", 0.1027, 0.5115, 0.7283], ["O", 0.5844, 0.8577, 0.7971], ["O", 0.9317, 0.692, 0.9547], ["O", 0.8765, 0.9696, 0.8369], ["La", 0.8612, 0.3012, 0.8882], ["O", 0.6943, 0.4322, 0.78], ["N", 0.0314, 0.5172, 0.9099], ["Hf", 0.8602, 0.8691, 0.7198], ["Hf", 0.3986, 0.89, 0.6824], ["La", 0.1436, 0.1375, 0.5573], ["O", 0.9645, 0.424, 0.7609], ["La", 0.0936, 0.134, 0.7124], ["Hf", 0.3602, 0.0965, 0.8637], ["La", 0.8365, 0.1814, 0.7047], ["O", 0.3514, 0.2188, 0.8251], ["O", 0.5101, 0.3207, 0.769], ["Hf", 0.2138, 0.2139, 0.7982], ["Hf", 0.0993, 0.4494, 0.9571], ["O", 0.1142, 0.651, 0.6668], ["Hf", 0.1322, 0.788, 0.795], ["La", 0.5921, 0.2033, 0.6541], ["O", 0.5005, 0.3354, 0.9415], ["La", 0.4246, 0.9703, 0.9484], ["Hf", 0.995, 0.3851, 0.6482], ["N", 0.7669, 0.2412, 0.5283], ["La", 0.6283, 0.1688, 0.9044], ["O", 0.2805, 0.5007, 0.7536], ["La", 0.6052, 0.9448, 0.7381], ["Hf", 0.6873, 0.5974, 0.5866], ["Hf", 0.4807, 0.6569, 0.9057], ["O", 0.2955, 0.7752, 0.6852], ["La", 0.9291, 0.9618, 0.6356], ["O", 0.1806, 0.0788, 0.7776], ["N", 0.3703, 0.2699, 0.6693], ["La", 0.6447, 0.9546, 0.6324], ["O", 0.9286, 0.6394, 0.7989], ["Hf", 0.2419, 0.6851, 0.6359], ["Hf", 0.5693, 0.7069, 0.7919], ["O", 0.6798, 0.3521, 0.8985], ["O", 0.2548, 0.0089, 0.9466], ["N", 0.6927, 0.3075, 0.6997], ["O", 0.5143, 0.8086, 0.6591], ["Hf", 0.2426, 0.2971, 0.6329], ["Hf", 0.8948, 0.5575, 0.9362], ["O", 0.8493, 0.3541, 0.63], ["O", 0.94, 0.8086, 0.6728], ["N", 0.2232, 0.1422, 0.6316], ["La", 0.1094, 0.8099, 0.7026], ["Hf", 0.3619, 0.361, 0.9036], ["La", 0.5391, 0.9144, 0.8562], ["O", 0.7254, 0.0969, 0.6628], ["O", 0.3295, 0.2136, 0.9039], ["O", 0.2216, 0.8756, 0.7643], ["La", 0.6754, 0.6962, 0.6844], ["O", 0.025, 0.9835, 0.9065], ["O", 0.3623, 0.9362, 0.8822], ["O", 0.0563, 0.0146, 0.5963], ["O", 0.8479, 0.9536, 0.9542], ["Hf", 0.3622, 0.1125, 0.6601], ["O", 0.4473, 0.425, 0.863], ["O", 0.1454, 0.32, 0.5851], ["O", 0.0034, 0.7126, 0.8681], ["O", 0.1589, 0.8221, 0.6215], ["Hf", 0.7332, 0.4186, 0.6568], ["Hf", 0.9355, 0.0762, 0.9405], ["O", 0.9782, 0.1688, 0.897], ["N", 0.415, 0.9034, 0.4981], ["Hf", 0.1886, 0.9759, 0.6262], ["N", 0.9472, 0.4129, 0.8446], ["O", 0.4529, 0.1307, 0.6149], ["O", 0.2915, 0.0197, 0.7041], ["La", 0.1586, 0.1657, 0.9195], ["O", 0.8033, 0.7185, 0.7297], ["La", 0.0864, 0.8694, 0.5503], ["O", 0.2768, 0.4174, 0.9477], ["N", 0.0565, 0.1181, 0.9777], ["Hf", 0.1364, 0.4705, 0.5673], ["O", 0.4719, 0.4393, 0.5215], ["Hf", 0.9573, 0.3037, 0.798], ["O", 0.8319, 0.5756, 0.883], ["Hf", 0.9651, 0.5725, 0.8468], ["O", 0.347, 0.3674, 0.5951], ["O", 0.2594, 0.7681, 0.5268], ["La", 0.751, 0.0802, 0.8134], ["La", 0.3624, 0.6113, 0.5462], ["O", 0.2156, 0.5922, 0.5892], ["Hf", 0.6136, 0.4032, 0.7336], ["O", 0.7765, 0.787, 0.8726], ["O", 0.2647, 0.4647, 0.5305], ["O", 0.2079, 0.0759, 0.8623], ["O", 0.5844, 0.1035, 0.9692], ["O", 0.6952, 0.5169, 0.706], ["Hf", 0.703, 0.6571, 0.8647], ["N", 0.171, 0.5885, 0.9682], ["O", 0.3399, 0.9575, 0.6359], ["O", 0.6087, 0.102, 0.768], ["N", 0.5043, 0.9252, 0.5761], ["O", 0.9472, 0.8183, 0.5879], ["Hf", 0.7981, 0.7976, 0.5688], ["O", 0.571, 0.2192, 0.8394], ["O", 0.8794, 0.4116, 0.485], ["O", 0.1196, 0.5368, 0.8387], ["Hf", 0.3176, 0.0012, 0.7602], ["O", 0.4222, 0.0331, 0.8132], ["O", 0.2513, 0.4044, 0.8661], ["La", 0.0164, 0.0648, 0.8369], ["O", 0.4821, 0.4674, 0.7093], ["La", 0.6033, 0.3978, 0.837], ["La", 0.625, 0.32, 0.5562], ["Hf", 0.0967, 0.3936, 0.8649], ["La", 0.8548, 0.81, 0.8085], ["O", 0.7754, 0.9296, 0.7648], ["O", 0.4261, 0.9019, 0.74], ["N", 0.589, 0.0338, 0.5135], ["La", 0.1902, 0.8985, 0.8849], ["N", 0.009, 0.4861, 0.6024], ["N", 0.4912, 0.572, 0.9585], ["N", 0.8303, 0.6434, 0.5668], ["O", 0.7552, 0.5687, 0.6369], ["N", 0.7038, 0.6452, 0.8081], ["La", 0.3829, 0.6286, 0.7255], ["O", 0.5551, 0.7328, 0.8598], ["Hf", 0.5066, 0.0884, 0.5626], ["N", 0.8453, 0.2252, 0.8295], ["N", 0.0922, 0.2641, 0.8286], ["La", 0.9497, 0.6428, 0.6304], ["O", 0.7048, 0.4712, 0.5554], ["O", 0.4665, 0.2273, 0.541], ["Hf", 0.4915, 0.1774, 0.7913], ["O", 0.9843, 0.8391, 0.7563], ["O", 0.0994, 0.3302, 0.9192], ["O", 0.1188, 0.7945, 0.933], ["N", 0.5235, 0.5981, 0.6002], ["O", 0.9036, 0.0118, 0.7011], ["La", 0.9216, 0.8317, 0.9093], ["O", 0.5012, 0.0233, 0.6801], ["O", 0.6274, 0.6304, 0.4962], ["O", 0.3514, 0.7557, 0.5987], ["O", 0.9557, 0.4957, 0.6827], ["Hf", 0.5133, 0.7512, 0.6026], ["O", 0.9652, 0.1822, 0.7582], ["O", 0.985, 0.234, 0.6742], ["La", 0.1617, 0.6487, 0.8975], ["La", 0.8787, 0.4532, 0.5517], ["O", 0.72, 0.8757, 0.6875], ["O", 0.1508, 0.3776, 0.6674], ["O", 0.0466, 0.4947, 0.5229], ["O", 0.3743, 0.1534, 0.7529], ["O", 0.0818, 0.8983, 0.8308], ["O", 0.3455, 0.6192, 0.8887], ["O", 0.1326, 0.6761, 0.7525], ["O", 0.4427, 0.6216, 0.7934], ["O", 0.7982, 0.1539, 0.9403], ["O", 0.0979, 0.9793, 0.6736], ["O", 0.6385, 0.1283, 0.5843], ["O", 0.7495, 0.5041, 0.9573], ["O", 0.6659, 0.0274, 0.8665], ["O", 0.7872, 0.9557, 0.5907], ["Hf", 0.6106, 0.4613, 0.9353], ["Hf", 0.5677, 0.8738, 0.5246], ["La", 0.8214, 0.55, 0.758], ["O", 0.4784, 0.7915, 0.9386], ["N", 0.6723, 0.7645, 0.6027], ["La", 0.3528, 0.3392, 0.7304], ["La", 0.309, 0.5439, 0.8253], ["O", 0.258, 0.2401, 0.517], ["O", 0.032, 0.0189, 0.52], ["O", 0.4804, 0.0734, 0.9003], ["O", 0.4845, 0.7469, 0.5428], ["Hf", 0.358, 0.3418, 0.5386], ["N", 0.2373, 0.9777, 0.5637], ["Hf", 0.35, 0.8747, 0.5562], ["O", 0.9481, 0.4522, 0.9765], ["O", 0.5575, 0.7077, 0.7347], ["O", 0.1897, 0.2843, 0.7499], ["La", 0.7611, 0.0643, 0.5348]]}, "structure_after_r2scan": {"lattice_angstrom": [[13.113, 0.0, 0.0], [0.0, 13.113, 0.0], [0.0, 0.0, 34.883]], "sites_fractional": [["In", 0.0536, 0.0429, 0.4623], ["In", 0.2042, 0.1974, 0.4606], ["In", 0.0054, 0.4803, 0.465], ["In", 0.3045, 0.788, 0.4681], ["In", 0.4867, 0.0036, 0.4641], ["In", 0.7931, 0.2718, 0.4719], ["In", 0.5608, 0.517, 0.4845], ["In", 0.7338, 0.7422, 0.4711], ["Sb", 0.1393, 0.3731, 0.4192], ["Sb", 0.3775, 0.1352, 0.4183], ["Sb", 0.1394, 0.872, 0.4236], ["Sb", 0.3922, 0.616, 0.4296], ["Sb", 0.6384, 0.378, 0.4272], ["Sb", 0.8818, 0.1234, 0.4221], ["Sb", 0.6249, 0.8762, 0.4187], ["Sb", 0.8835, 0.6339, 0.4271], ["In", 0.0017, 0.2537, 0.3756], ["In", 0.2539, 0.001, 0.375], ["In", 0.0042, 0.7546, 0.3771], ["In", 0.2621, 0.5124, 0.3774], ["In", 0.5106, 0.2627, 0.3766], ["In", 0.7512, 0.0017, 0.3758], ["In", 0.4975, 0.7461, 0.3774], ["In", 0.7563, 0.507, 0.3788], ["Sb", 0.125, 0.125, 0.3289], ["Sb", 0.375, 0.375, 0.3289], ["Sb", 0.125, 0.625, 0.3289], ["Sb", 0.375, 0.875, 0.3289], ["Sb", 0.625, 0.125, 0.3289], ["Sb", 0.875, 0.375, 0.3289], ["Sb", 0.625, 0.625, 0.3289], ["Sb", 0.875, 0.875, 0.3289], ["In", 0.0, 0.0, 0.2819], ["In", 0.25, 0.25, 0.2819], ["In", 0.0, 0.5, 0.2819], ["In", 0.25, 0.75, 0.2819], ["In", 0.5, 0.0, 0.2819], ["In", 0.75, 0.25, 0.2819], ["In", 0.5, 0.5, 0.2819], ["In", 0.75, 0.75, 0.2819], ["Sb", 0.125, 0.375, 0.2349], ["Sb", 0.375, 0.125, 0.2349], ["Sb", 0.125, 0.875, 0.2349], ["Sb", 0.375, 0.625, 0.2349], ["Sb", 0.625, 0.375, 0.2349], ["Sb", 0.875, 0.125, 0.2349], ["Sb", 0.625, 0.875, 0.2349], ["Sb", 0.875, 0.625, 0.2349], ["In", 0.0, 0.25, 0.188], ["In", 0.25, 0.0, 0.188], ["In", 0.0, 0.75, 0.188], ["In", 0.25, 0.5, 0.188], ["In", 0.5, 0.25, 0.188], ["In", 0.75, 0.0, 0.188], ["In", 0.5, 0.75, 0.188], ["In", 0.75, 0.5, 0.188], ["Sb", 0.125, 0.125, 0.141], ["Sb", 0.375, 0.375, 0.141], ["Sb", 0.125, 0.625, 0.141], ["Sb", 0.375, 0.875, 0.141], ["Sb", 0.625, 0.125, 0.141], ["Sb", 0.875, 0.375, 0.141], ["Sb", 0.625, 0.625, 0.141], ["Sb", 0.875, 0.875, 0.141], ["In", 0.9921, 0.9994, 0.0943], ["In", 0.2525, 0.2497, 0.0927], ["In", 0.0042, 0.4957, 0.0945], ["In", 0.2481, 0.7526, 0.0956], ["In", 0.5018, 0.994, 0.0884], ["In", 0.744, 0.253, 0.0964], ["In", 0.5042, 0.4965, 0.0935], ["In", 0.7493, 0.7524, 0.0914], ["Sb", 0.1341, 0.3795, 0.045], ["Sb", 0.3629, 0.1217, 0.0403], ["Sb", 0.1096, 0.8594, 0.0477], ["Sb", 0.3657, 0.6171, 0.0519], ["Sb", 0.6245, 0.365, 0.0432], ["Sb", 0.8437, 0.111, 0.0503], ["Sb", 0.6283, 0.8709, 0.0358], ["Sb", 0.901, 0.6415, 0.0497], ["In", 0.0098, 0.2177, 0.0229], ["In", 0.1812, 0.0184, 0.0029], ["In", 0.0712, 0.7124, 0.9882], ["In", 0.3197, 0.5388, 0.978], ["In", 0.5022, 0.2362, 0.991], ["In", 0.7235, 0.0382, 0.9846], ["In", 0.5032, 0.7097, 0.9989], ["In", 0.799, 0.4766, 0.018], ["O", 0.2166, 0.7283, 0.8398], ["La", 0.4461, 0.4578, 0.6396], ["N", 0.5946, 0.5587, 0.8969], ["O", 0.3273, 0.5767, 0.6603], ["N", 0.6315, 0.4003, 0.6185], ["N", 0.723, 0.8348, 0.5204], ["La", 0.0904, 0.4981, 0.7387], ["O", 0.5917, 0.849, 0.7961], ["O", 0.9229, 0.6949, 0.9584], ["O", 0.8672, 0.9805, 0.832], ["La", 0.8592, 0.2995, 0.9], ["O", 0.6873, 0.4124, 0.7809], ["N", 0.019, 0.5229, 0.9129], ["Hf", 0.8465, 0.8768, 0.7189], ["Hf", 0.3861, 0.8764, 0.6866], ["La", 0.1373, 0.1229, 0.5564], ["O", 0.9423, 0.4329, 0.7695], ["La", 0.0757, 0.0984, 0.7117], ["Hf", 0.3474, 0.0957, 0.8668], ["La", 0.8236, 0.1864, 0.7], ["O", 0.3311, 0.2188, 0.8299], ["O", 0.4876, 0.3228, 0.7689], ["Hf", 0.1995, 0.2191, 0.7974], ["Hf", 0.0864, 0.4498, 0.9584], ["O", 0.1015, 0.6475, 0.6672], ["Hf", 0.1253, 0.7852, 0.8012], ["La", 0.58, 0.2127, 0.6475], ["O", 0.4883, 0.3421, 0.944], ["La", 0.4224, 0.9678, 0.9479], ["Hf", 0.9963, 0.371, 0.6531], ["N", 0.7611, 0.2341, 0.5277], ["La", 0.6258, 0.167, 0.9002], ["O", 0.2719, 0.4999, 0.757], ["La", 0.5912, 0.9547, 0.7385], ["Hf", 0.6689, 0.5686, 0.5919], ["Hf", 0.4706, 0.6586, 0.9102], ["O", 0.2784, 0.765, 0.6873], ["La", 0.9204, 0.941, 0.6328], ["O", 0.1582, 0.0822, 0.7802], ["N", 0.3698, 0.2534, 0.6671], ["La", 0.624, 0.9521, 0.6328], ["O", 0.8955, 0.649, 0.8064], ["Hf", 0.2278, 0.6777, 0.6361], ["Hf", 0.5527, 0.7023, 0.7912], ["O", 0.6734, 0.3548, 0.9047], ["O", 0.252, 0.0097, 0.9498], ["N", 0.6623, 0.3074, 0.6979], ["O", 0.4982, 0.7944, 0.661], ["Hf", 0.2403, 0.2818, 0.6308], ["Hf", 0.8828, 0.5624, 0.9398], ["O", 0.8437, 0.3272, 0.6514], ["O", 0.9198, 0.7964, 0.6746], ["N", 0.2188, 0.1263, 0.6294], ["La", 0.0921, 0.7931, 0.7069], ["Hf", 0.3554, 0.3624, 0.9034], ["La", 0.5342, 0.9217, 0.8526], ["O", 0.6975, 0.0993, 0.6642], ["O", 0.3291, 0.2137, 0.9076], ["O", 0.2067, 0.875, 0.7677], ["La", 0.6678, 0.699, 0.6862], ["O", 0.0067, 0.9668, 0.9089], ["O", 0.3549, 0.9351, 0.8854], ["O", 0.0469, 0.0006, 0.5949], ["O", 0.8344, 0.9474, 0.9556], ["Hf", 0.3564, 0.0964, 0.6604], ["O", 0.4361, 0.4303, 0.862], ["O", 0.1461, 0.306, 0.583], ["O", 0.006, 0.7166, 0.8701], ["O", 0.1452, 0.8092, 0.6157], ["Hf", 0.7305, 0.4222, 0.6623], ["Hf", 0.9338, 0.065, 0.9435], ["O", 0.9789, 0.1602, 0.9022], ["N", 0.409, 0.886, 0.4954], ["Hf", 0.1815, 0.962, 0.6247], ["N", 0.9279, 0.4175, 0.8528], ["O", 0.457, 0.101, 0.6164], ["O", 0.2795, 0.0217, 0.7077], ["La", 0.1581, 0.1764, 0.9259], ["O", 0.7781, 0.734, 0.7382], ["La", 0.0785, 0.8511, 0.5503], ["O", 0.2628, 0.4107, 0.948], ["N", 0.055, 0.1093, 0.981], ["Hf", 0.1203, 0.4571, 0.5687], ["O", 0.4582, 0.4322, 0.5202], ["Hf", 0.9286, 0.3069, 0.8035], ["O", 0.8233, 0.5994, 0.8886], ["Hf", 0.9529, 0.5796, 0.8505], ["O", 0.3474, 0.3566, 0.5947], ["O", 0.2464, 0.7556, 0.5248], ["La", 0.7519, 0.1006, 0.8069], ["La", 0.3458, 0.5987, 0.5481], ["O", 0.1945, 0.5796, 0.591], ["Hf", 0.5962, 0.4004, 0.7353], ["O", 0.7558, 0.7968, 0.8694], ["O", 0.249, 0.4518, 0.5316], ["O", 0.1949, 0.0772, 0.871], ["O", 0.5785, 0.1032, 0.9686], ["O", 0.6844, 0.5148, 0.7104], ["Hf", 0.6845, 0.6612, 0.8666], ["N", 0.1619, 0.5835, 0.9722], ["O", 0.3271, 0.9413, 0.6402], ["O", 0.5845, 0.1049, 0.7725], ["N", 0.4947, 0.9087, 0.5744], ["O", 0.9333, 0.7975, 0.5872], ["Hf", 0.7829, 0.7762, 0.5705], ["O", 0.5497, 0.2318, 0.842], ["O", 0.876, 0.4038, 0.481], ["O", 0.1037, 0.5341, 0.839], ["Hf", 0.3016, 0.9993, 0.7636], ["O", 0.4023, 0.0334, 0.8149], ["O", 0.2373, 0.4002, 0.869], ["La", 0.013, 0.0629, 0.8407], ["O", 0.4674, 0.4646, 0.7091], ["La", 0.6025, 0.4063, 0.8409], ["La", 0.6154, 0.3157, 0.5512], ["Hf", 0.0834, 0.392, 0.8652], ["La", 0.8248, 0.8241, 0.8055], ["O", 0.7635, 0.9546, 0.7601], ["O", 0.4107, 0.8982, 0.7443], ["N", 0.5813, 0.0157, 0.5132], ["La", 0.1806, 0.8987, 0.8915], ["N", 0.9882, 0.4589, 0.6029], ["N", 0.4818, 0.5703, 0.9634], ["N", 0.8123, 0.6207, 0.569], ["O", 0.7576, 0.5695, 0.6429], ["N", 0.6684, 0.6169, 0.8127], ["La", 0.3705, 0.6218, 0.7252], ["O", 0.5416, 0.7375, 0.8651], ["Hf", 0.4985, 0.0763, 0.5607], ["N", 0.8199, 0.2405, 0.8407], ["N", 0.0713, 0.2669, 0.828], ["La", 0.9412, 0.6282, 0.6314], ["O", 0.6711, 0.4807, 0.5412], ["O", 0.4578, 0.2171, 0.5418], ["Hf", 0.4702, 0.1867, 0.795], ["O", 0.9645, 0.8479, 0.7558], ["O", 0.0763, 0.3314, 0.9202], ["O", 0.1217, 0.7908, 0.9393], ["N", 0.5069, 0.5863, 0.5992], ["O", 0.9012, 0.0149, 0.6971], ["La", 0.8998, 0.8237, 0.9091], ["O", 0.4863, 0.0073, 0.6834], ["O", 0.6008, 0.667, 0.4851], ["O", 0.3374, 0.7448, 0.5981], ["O", 0.9647, 0.4846, 0.6865], ["Hf", 0.5014, 0.7391, 0.6037], ["O", 0.9057, 0.1879, 0.766], ["O", 0.9954, 0.2205, 0.6794], ["La", 0.1559, 0.6477, 0.9005], ["La", 0.8632, 0.4561, 0.5468], ["O", 0.7068, 0.8779, 0.6864], ["O", 0.1545, 0.3644, 0.6659], ["O", 0.0336, 0.4936, 0.5237], ["O", 0.3427, 0.164, 0.7591], ["O", 0.0818, 0.9002, 0.835], ["O", 0.337, 0.6107, 0.8952], ["O", 0.1111, 0.6722, 0.7594], ["O", 0.4179, 0.6375, 0.7948], ["O", 0.7973, 0.1489, 0.9438], ["O", 0.0926, 0.9568, 0.6726], ["O", 0.63, 0.123, 0.5812], ["O", 0.7408, 0.5092, 0.962], ["O", 0.66, 0.0353, 0.8599], ["O", 0.7721, 0.9405, 0.592], ["Hf", 0.603, 0.4623, 0.9399], ["Hf", 0.5584, 0.8499, 0.5232], ["La", 0.7982, 0.5522, 0.7644], ["O", 0.4652, 0.7884, 0.9454], ["N", 0.6584, 0.7424, 0.6046], ["La", 0.3343, 0.3348, 0.7275], ["La", 0.2995, 0.5424, 0.8268], ["O", 0.2521, 0.2274, 0.516], ["O", 0.0261, 0.0041, 0.5184], ["O", 0.4783, 0.0709, 0.8985], ["O", 0.469, 0.7313, 0.543], ["Hf", 0.3467, 0.3332, 0.5379], ["N", 0.232, 0.9644, 0.563], ["Hf", 0.3413, 0.8598, 0.5547], ["O", 0.9377, 0.4501, 0.9792], ["O", 0.5433, 0.6907, 0.735], ["O", 0.1719, 0.306, 0.7535], ["La", 0.7502, 0.0499, 0.536]]}, "definitions": "The barrier for holes is the channel's valence edge less the insulator's, and that for electrons is the insulator's conduction edge less the channel's. By our own rule, the glass's valence edge passes over one filled level for every 20 anions, which in oxides usually puts it 0.2 to 0.7 eV under the highest, and with nitrogen can put it further. Its conduction edge passes over up to as many empty levels that are spread over fewer than ten atoms.", "notes_on_the_results": {"caveats": ["The channel has next to no gap in this calculation, and any that the real one has would lower the barrier for electrons."]}, "run_times": ["r²SCAN and HSE06 on the channel's crystal in our DFT code (8 atoms): 59 s on 16 vCPUs (AMD EPYC).", "melt, quench and vibrations of the glass with PET-MAD, 6 runs (98 atoms): 749 to 2,158 s each on 4 vCPUs (AMD EPYC, Intel Xeon).", "r²SCAN relaxation of the glass in our DFT code, 6 runs (98 atoms): 384 to 1,051 s each on 16 vCPUs (AMD EPYC, Intel Xeon).", "levels of the glass in our DFT code, once with HSE06 and twice with dielectric-dependent PBE0, 6 runs (98 atoms): 467 to 2,624 s each on 16 vCPUs (AMD EPYC, Intel Xeon).", "melt and quench of the insulator on the channel with PET-MAD, 10 runs (270 atoms): 1,353 to 10,587 s each on 16 vCPUs (AMD EPYC).", "r²SCAN relaxation of the stack in our DFT code, 10 runs (270 atoms): 791 to 1,248 s each on 16 vCPUs (AMD EPYC, Intel Xeon)."]}